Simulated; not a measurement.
{"molecule": "[AlMe2(OiPr)]2", "what": "The cross section and rate for the ionisation of isopropoxodimethylaluminium dimer by electrons, with its polarisability, in the gas", "formula": "C10H26Al2O2", "ligands": {"Me": "methyl", "OiPr": "isopropoxo"}, "about": "Each species is calculated as one molecule in vacuum, in its lowest form found. Molecules are chosen to fill series, and some have never been made.", "series": ["The ions of the dimer of AlMe2X, in the gas"], "method": {"structure": "The lowest form found of the neutral, a singlet, from starts that the learned potential OrbMol-v2 proposed. It was relaxed in ωB97X-D3(BJ), in PySCF.", "cross_section": "The binary-encounter-Bethe (BEB) model of Kim and Rudd (Phys. Rev. A 50, 3954), a formula with no fitted constant, on the binding and kinetic energies of Hartree–Fock orbitals from PySCF 2.15.1. Those are in def2-TZVP. The level with the largest share (97%) of the orbital that ωB97X-D3(BJ)'s ion lacks is moved to ωB97M-V's vertical ionisation energy, as is any that lies above that, and the others keep Hartree–Fock's energies, which are often too deep. The rates depend strongly on those levels, so they're rougher than the peak. It's the total over all the ions that a collision gives, but leaves out excitation followed by autoionisation. Orbitals of like energies are listed together. Atoms beyond Ne have that basis uncontracted, and SBKJC core potentials, after Huo and Kim (Chem. Phys. Lett. 319, 576). Ionisation from those cores is left out.", "on_G₀W₀'s_levels": "The same sum, on ωB97X-D3(BJ)'s orbitals in that basis, with their binding energies from PySCF's G₀W₀ (density-fitted, by analytic continuation), and with no level moved. Each estimates a band of the photoelectron spectrum, without spin–orbit coupling, though beyond about 20 eV a real band often breaks up into satellites. Levels that DFT puts deeper than 40 eV only keep DFT's energies, and are marked so. A level's make-up is Löwdin's, in the free atoms' orbitals.", "dipole_and_polarisability": "ωB97M-V without its VV10 term, in PySCF, with all electrons in x2c-TZVPPall and diffuse functions. The polarisability is the electronic part alone, from the dipole in small static fields."}, "checks_against_measurements": ["On 13 measured peak cross sections of main-group molecules (etchants, CO2 and halides of Si, Ga, Ge and Sn), BEB on Hartree–Fock's levels is off by a mean of 1.54 Å² (20.6%), and it misses the limits that were set beforehand (20% in values, 50% in their differences, and 85% of those with the right sign). Its mean signed error is -9.8%, and its largest is 3.71 Å². Its differences between related molecules are 38% off, and 10 of the 11 that are clearly not zero have the right sign. On those 13, BEB on G₀W₀'s levels is off by 22.7%, and misses the limits too. On 7 more (alcohols, oxides of nitrogen and C2H2), which are too few to judge, the two are off by 12.5% and 20.6%, or 16.1% and 19.5% with a rough value for SiMe4.", "The rates, and the cross sections away from the peak, aren't checked.", "On 240 measured photoelectron bands up to 20 eV, of 50 small closed-shell molecules with no metal (matched in order), G₀W₀ is off by a mean of 0.24 eV (1.6%) and at most 1.0 eV, which passes the limit of 3% that was set beforehand. On 58 measured first bands of closed shells, many with heavy atoms, G₀W₀ is off by a mean of 0.15 eV (1.3%) and at most 0.5 eV, which passes the limit of 3% that was set beforehand. Radicals' aren't checked.", "On 16 measured polarisabilities (of hydrides, halides, three metallocenes and OsO4), ωB97M-V is off by a mean of 0.31 Å³ (3.6%), which passes the limit of 6% that was set beforehand, as do its trends. It had no case like this one, so this counts as unchecked."], "vertical_ionisation_energy_eV": {"ωB97M-V": 8.94, "PBE0-D3(BJ)": 8.32, "r²SCAN-D4": 7.96, "B2GP-PLYP-D3(BJ)": 8.68}, "Hartree–Fock_orbitals_[binding_eV,kinetic_eV,electrons]": [[10.0, 32.0, 2, "moved to the ionisation energy"], [10.3, 27.5, 2], [11.4, 34.1, 2], [12.2, 28.1, 2], [12.5, 45.3, 2], [12.9, 40.1, 4], [13.5, 32.1, 2], [14.0, 26.6, 14], [14.2, 25.1, 2], [14.5, 33.8, 4], [14.6, 32.7, 2], [15.1, 29.6, 6], [15.3, 35.8, 2], [15.7, 35.3, 2], [17.0, 35.6, 2], [17.2, 39.6, 2], [17.6, 35.1, 2], [17.8, 39.6, 2], [18.5, 36.7, 2], [19.3, 35.0, 2], [21.9, 39.8, 2], [22.6, 39.7, 2], [24.3, 31.7, 8], [25.9, 35.0, 4], [28.7, 40.1, 4], [37.1, 68.3, 4], [305.3, 435.9, 20], [559.5, 794.3, 4]], "BEB_cross_section_Å²": {"10 eV": 0.183, "12 eV": 0.813, "15 eV": 3.29, "20 eV": 11.0, "30 eV": 22.7, "50 eV": 32.6, "70 eV": 34.9, "100 eV": 34.1, "200 eV": 27.2, "500 eV": 15.9, "1000 eV": 9.66}, "its_peak": {"eV": 76, "Å²": 35.0}, "BEB_rate_coefficient_for_Maxwellian_electrons_m³_per_s": {"kT = 2 eV": {"value": 5.9e-16, "with_the_methods'_highest_and_lowest_ionisation_energies": [5.9e-16, 8.2e-16]}, "kT = 3 eV": {"value": 5.3e-15, "with_the_methods'_highest_and_lowest_ionisation_energies": [5.3e-15, 6.2e-15]}, "kT = 5 eV": {"value": 3.9e-14, "with_the_methods'_highest_and_lowest_ionisation_energies": [3.9e-14, 4.2e-14]}, "kT = 10 eV": {"value": 2.2e-13, "with_the_methods'_highest_and_lowest_ionisation_energies": [2.2e-13, 2.3e-13]}}, "on_G₀W₀'s_levels": {"G₀W₀_levels_[binding_eV,kinetic_eV,electrons,make-up]": [[9.3, 35.0, 2, "71% C 2p"], [9.6, 28.2, 2, "77% C 2p"], [10.5, 37.8, 2, "57% C 2p, 23% O 2p"], [11.0, 53.2, 2, "58% O 2p, 25% C 2p"], [11.4, 28.3, 2, "66% C 2p"], [11.8, 42.5, 4, "44% C 2p, 30% O 2p"], [12.6, 32.0, 2, "65% C 2p, 26% H 1s"], [13.2, 27.9, 12, "57% C 2p, 37% H 1s"], [13.3, 30.3, 4, "55% C 2p, 33% H 1s"], [13.4, 26.0, 2, "57% C 2p, 35% H 1s"], [13.6, 32.3, 4, "49% C 2p, 34% H 1s"], [14.1, 32.0, 6, "51% C 2p, 30% H 1s"], [14.2, 28.8, 2, "57% C 2p, 34% H 1s"], [14.5, 34.1, 2, "46% C 2p, 24% O 2p"], [15.6, 36.0, 4, "52% C 2p, 24% O 2p"], [16.1, 35.7, 4, "48% C 2p, 28% O 2p"], [16.8, 35.4, 2, "47% C 2p, 29% O 2p"], [17.6, 34.2, 2, "45% C 2p, 29% O 2p"], [19.7, 41.1, 2, "27% H 1s, 27% C 2s"], [20.3, 40.9, 2, "28% O 2p, 25% C 2s"], [21.4, 32.5, 8, "50% C 2s, 38% H 1s"], [22.9, 35.8, 4, "48% C 2s, 32% H 1s"], [25.0, 41.7, 4, "52% C 2s, 21% H 1s"], [30.9, 69.3, 2, "64% O 2s"], [31.5, 66.6, 2, "62% O 2s"], [279.4, 435.5, 20, "99% C 1s", "DFT's"], [523.1, 793.8, 4, "100% O 1s", "DFT's"]], "BEB_cross_section_Å²": {"10 eV": 0.165, "12 eV": 1.12, "15 eV": 5.02, "20 eV": 14.1, "30 eV": 27.2, "50 eV": 37.6, "70 eV": 39.6, "100 eV": 38.4, "200 eV": 30.2, "500 eV": 17.6, "1000 eV": 10.6}, "its_peak": {"eV": 72, "Å²": 39.6}, "BEB_rate_coefficient_for_Maxwellian_electrons_m³_per_s": {"kT = 2 eV": 8e-16, "kT = 3 eV": 7.1e-15, "kT = 5 eV": 4.9e-14, "kT = 10 eV": 2.7e-13}, "agreement": "Its first level, at 9.27 eV, is 4% above ωB97M-V's vertical ionisation energy. Its peak is 13% above that on Hartree–Fock's levels, and its rate at kT = 3 eV is 33% above theirs."}, "in_ωB97M-V": {"dipole_moment_D": 0.09, "mean_polarisability_Å³": 26.3}, "atoms_in_ωB97X-D3(BJ)_Å": "Al 0.000 0.000 0.000; C -1.566 0.445 -1.089; H -1.895 -0.426 -1.685; H -2.439 0.757 -0.490; H -1.351 1.257 -1.806; C -0.152 -1.192 1.544; H -0.448 -2.214 1.249; H -0.917 -0.840 2.258; H 0.798 -1.274 2.099; C 1.803 3.608 1.181; C 0.600 2.790 0.731; C -0.443 2.634 1.829; O 1.047 1.491 0.327; H 2.298 3.119 2.034; H 2.537 3.712 0.366; H 1.492 4.620 1.484; H 0.136 3.276 -0.146; H -0.007 2.120 2.699; H -1.306 2.049 1.473; H -0.816 3.618 2.152; Al 2.420 1.116 -0.860; C 4.135 0.788 0.023; H 4.624 1.730 0.328; H 4.851 0.266 -0.637; H 4.019 0.172 0.931; C 2.293 2.291 -2.423; H 2.590 3.331 -2.200; H 2.947 1.951 -3.245; H 1.264 2.325 -2.822; C 2.498 -1.388 -3.009; C 1.755 -1.674 -1.711; C 2.548 -2.559 -0.758; O 1.437 -0.433 -1.073; H 3.462 -0.895 -2.799; H 1.905 -0.727 -3.659; H 2.707 -2.322 -3.551; H 0.795 -2.165 -1.950; H 3.509 -2.084 -0.505; H 1.987 -2.722 0.174; H 2.751 -3.538 -1.219", "run_times": ["ωB97X-D3(BJ) relaxations of a neutral species, with its vibrations, and its single points in four functionals and with spin–orbit coupling, and its ions at that structure, its Hartree–Fock orbitals and its dipole in small fields, in PySCF (40 atoms): 3,316 s on 16 vCPUs (AMD EPYC).", "ωB97X-D3(BJ) single points of a neutral and its cation, with the neutral's Hartree–Fock orbitals and G0W0 levels, in PySCF (40 atoms): 625 s on 32 vCPUs (Intel Xeon)."]}